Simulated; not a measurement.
{"formula": "Ba2CoO4", "space_group": "P2_1/c", "property": "effective masses", "method": {"name": "r²SCAN+U without spin–orbit coupling or phonons, as the bare bands' conductivity masses, averaged over each edge's carriers at 300 K", "program": "The DFT code and BoltzTraP2 26.3.1"}, "notes": ["A carrier's mass is the harmonic mean over directions.", "The distance to the next band is the least at one k-point, among the states within 0.1 eV of the edge.", "The moments are held in their order, which a real crystal may have lost at 300 K. Another order, even of nearly the same energy, can halve or double a heavy mass.", "Values are capped at 50 mₑ. A heavier mass is only rough, and the interpolation's noise can make it far too light.", "These masses can depend strongly on the U, and with the same U two codes differed by a quarter in one of our tests. Real carriers in such a crystal may hop as small polarons, which are left out.", "The remaining notes are on the crystal's structure and ground state.", "In our tests on oxides, the gap in r²SCAN with a U missed measured ones by 0.5 eV on average, and was about as often too wide as too narrow.", "r²SCAN+U can choose the wrong magnetic order, or give one to a crystal that really has none."], "caution": "Some of these results are doubtful; see the notes after them.", "structure": {"cell": {"a": 5.993, "b": 7.627, "c": 11.764, "beta": 117.89}, "sites": [["Ba", "4e", 0.0395, 0.0039, 0.3085], ["Ba", "4e", 0.3195, 0.1518, 0.0802], ["Co", "4e", 0.3369, 0.7233, 0.0813], ["O", "4e", 0.1382, 0.6729, 0.6379], ["O", "4e", 0.2348, 0.683, 0.4233], ["O", "4e", 0.2964, 0.0076, 0.5754], ["O", "4e", 0.3397, 0.2198, 0.821]], "relaxed_in": "r²SCAN+U (U = 2.3 eV on Co)", "starting_structure": "a calculated one from the Materials Project"}, "values": {"electron_mass_mₑ": 8.4, "electron_masses_by_direction_mₑ": {"along b": 3.1, "along c": 31, "normal to the bc plane": "over 50"}, "electron_density_of_states_mass_mₑ": 9.0, "effective_density_of_conduction_states_at_300_K_per_cm3": 6.8e+20, "distance_to_the_next_conduction_band_of_its_spin_eV": 0.0, "hole_mass_mₑ": 9.5, "hole_masses_by_direction_mₑ": {"along c": 4.2, "along b": 17, "normal to the bc plane": "over 50"}, "hole_density_of_states_mass_mₑ": 8.6, "effective_density_of_valence_states_at_300_K_per_cm3": 6.4e+20, "distance_to_the_next_valence_band_of_its_spin_eV": 0.0}, "ground_state": {"method": "r²SCAN+U", "program": "dft", "energy_above_hull_meV_per_atom": 0, "magnetic_order": "antiferromagnetic"}, "notes_on_the_results": {"notes": ["Electrons: 3.08 mₑ along b, 31.3 along c and 430 normal to the bc plane, with a harmonic mean of 8.35. Their density-of-states mass, with all bands and valleys, is 8.98 mₑ. At the edge's own wavevector, the next band of its spin lies 0.01 eV higher. Among the states within 0.1 eV of the edge, that vertical distance falls to zero.", "Holes: 4.25 mₑ along c, 16.7 along b and 50 normal to the bc plane, with a harmonic mean of 9.53. Their density-of-states mass, with all bands and valleys, is 8.63 mₑ. At the edge's own wavevector, the next band of its spin lies 0.08 eV lower. Among the states within 0.1 eV of the edge, that vertical distance falls to zero.", "The gap of these bands, 1.81 eV, is well under HSE06's, 3.08, but HSE06 can overstate the gaps of such compounds, so either may be the nearer.", "The magnetic cell is twice as large as the crystal's primitive cell. That folds the bands, so the next band can be the same one, brought from another wavevector."], "on_the_method": {"known_error": "We have no test on magnets or on bands as narrow as its electrons' and holes', whose masses depend strongly on the functional and the U, and whose real carriers often hop as small polarons."}}, "run_times": {"this_property": ["r²SCAN+U single point with band energies, 7 runs (56 atoms, 48 k-points, spin-polarised): from 57 s (bands at 12 k-points) to 5.1 min (bands at 160 k-points) on 16 vCPUs (AMD EPYC), summing to 25 min.", "BoltzTraP2, band interpolation and Boltzmann transport (56 atoms, 50 bands, 155 irreducible k-points): 8 s on 4 vCPUs (AMD EPYC).", "Together these used 6.6 vCPU-hours."]}}